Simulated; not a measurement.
{"material": "amorphous Hf₀.₉Dy₀.₁O₁.₉₅ on InP", "family": "amorphous insulators on silicon, germanium and other cubic channels", "design": {"channel": "InP", "host": "Hf", "guest": "Dy", "share": 0.1, "nitrogen": 0}, "what": "one cell of amorphous Hf₀.₉Dy₀.₁O₁.₉₅", "formula": "Dy4Hf31O68", "method": "Quenched from the melt with the learned potential PET-MAD, which also gave the vibrations, and relaxed with its cell in r²SCAN (our DFT code). The gap with vibrations is from one snapshot, so its difference from the gap at rest is noisy. A gap is at Γ. It passes over one filled level for every 20 anions, and up to as many empty ones that are spread over fewer than ten atoms. The optical permittivity is from r²SCAN in VASP.", "check_against_measurements": {"summary": "This method failed its check, against internal photoemission from one group on 12 channels and photoemission from seven groups on silicon. Between channels, a change in the insulator's conduction edge over the channel's valence edge was 0.68 eV off (root mean square), where 0.5 was allowed and predicting no change gives 0.70. A change of insulator was 0.69 eV off for electrons, against 0.64, and 0.87 for holes, against 0.92. Without silica, both were about twice as far off as predicting no change. Against internal photoemission, the conduction edges of insulators other than silica lay 0.5 eV too low on silicon, on average, and 0.5 eV too high on germanium. Barriers for holes were 0.7 eV too high on average, and Al₂O₃'s and HfO₂'s on silicon 0.9 to 2.3 eV too high. Nine of the alloy channels weren't compared, SiGe among them. The channel's gap, which the barrier for electrons subtracts, is unchecked, as are the density, the permittivity and the bonds.", "properties": {}}, "known_limit": "Where our DFT code holds a lanthanide's 4f shell in the core, it uses pslibrary's PAW files with an added f projector. That projector was set by agreement with VASP, so a repeat in VASP isn't wholly independent.", "caveats": ["The learned potential treated Dy as Y. DFT has Dy with its 4f shell in the core, so the edges leave out any 4f levels.", "By our own rule, a cell is partly crystallised if its cations' strongest Bragg peak is over half a perfect crystal's. Glassy ones have 0.15 to 0.4 of it, and some lie between.", "The hybrid's gaps of these glasses can miss those of real films by about 2 eV either way. Silica's is 9.9 eV against a measured 8.9 (Afanas'ev and Stesmans, 2000)."], "quench_ps": 14.1, "partly_crystallised": false, "density_g_cm3": 8.711, "optical_permittivity_zz": 3.987, "gap_ev": {"r2scan": 4.509, "hse06": 5.598, "dielectric_dependent_pbe0": 6.365, "dielectric_dependent_pbe0_with_vibrations": 6.134}, "cations": {"Dy": {"anions_around": 6.75, "median_bond_angstrom": 2.309}, "Hf": {"anions_around": 6.29, "median_bond_angstrom": 2.108}}, "largest_force_left_ev_angstrom": 0.04, "structure_from_learned_potential": {"lattice_angstrom": [[11.146, 0.0, 0.0], [0.0, 11.146, 0.0], [0.0, 0.0, 11.146]], "sites_fractional": [["O", 0.0761, 0.0596, 0.6817], ["O", 0.6304, 0.2794, 0.7765], ["O", 0.2342, 0.6905, 0.8103], ["O", 0.3994, 0.8158, 0.2764], ["Hf", 0.1605, 0.4716, 0.5875], ["Hf", 0.0596, 0.5726, 0.1481], ["O", 0.9026, 0.0749, 0.4918], ["Hf", 0.5509, 0.1661, 0.223], ["O", 0.3271, 0.1554, 0.6307], ["O", 0.0244, 0.5787, 0.5344], ["Hf", 0.3195, 0.9896, 0.2543], ["O", 0.6039, 0.2065, 0.0467], ["Hf", 0.3639, 0.706, 0.6742], ["O", 0.1, 0.9125, 0.4957], ["O", 0.4659, 0.7989, 0.8072], ["Hf", 0.6326, 0.6301, 0.5487], ["Hf", 0.0073, 0.2199, 0.5553], ["Hf", 0.3511, 0.7163, 0.1267], ["O", 0.6857, 0.1878, 0.3616], ["Hf", 0.9468, 0.9342, 0.6048], ["O", 0.4591, 0.7106, 0.5122], ["Hf", 0.9149, 0.6642, 0.6604], ["O", 0.4966, 0.7837, 0.0347], ["Dy", 0.1175, 0.2334, 0.2623], ["O", 0.8336, 0.1436, 0.9605], ["O", 0.0277, 0.8082, 0.7142], ["O", 0.0296, 0.421, 0.243], ["O", 0.2732, 0.8684, 0.6749], ["O", 0.8218, 0.9667, 0.7399], ["O", 0.2644, 0.8408, 0.0064], ["Hf", 0.4235, 0.9344, 0.954], ["O", 0.5298, 0.6125, 0.7097], ["O", 0.3199, 0.5194, 0.68], ["Hf", 0.8167, 0.7457, 0.3432], ["O", 0.8372, 0.328, 0.5087], ["O", 0.8012, 0.5985, 0.4728], ["O", 0.9149, 0.6588, 0.8544], ["O", 0.9019, 0.5398, 0.0514], ["O", 0.8784, 0.4926, 0.7055], ["O", 0.5189, 0.0207, 0.3304], ["Hf", 0.3428, 0.2401, 0.4642], ["Hf", 0.253, 0.5109, 0.8688], ["Hf", 0.5378, 0.6418, 0.9087], ["Dy", 0.4831, 0.3933, 0.6958], ["O", 0.5184, 0.4564, 0.874], ["O", 0.3583, 0.1856, 0.2934], ["O", 0.6974, 0.0463, 0.1902], ["Hf", 0.6585, 0.8722, 0.7519], ["O", 0.0062, 0.7416, 0.0871], ["Hf", 0.7807, 0.3456, 0.6962], ["Hf", 0.1057, 0.7556, 0.4088], ["O", 0.9036, 0.2146, 0.7073], ["O", 0.2878, 0.0241, 0.8535], ["O", 0.9214, 0.7888, 0.5017], ["O", 0.1604, 0.1555, 0.4499], ["O", 0.1431, 0.2975, 0.6559], ["O", 0.5702, 0.5281, 0.4034], ["O", 0.7741, 0.44, 0.3], ["Hf", 0.6579, 0.3553, 0.4242], ["Hf", 0.9562, 0.0985, 0.8468], ["O", 0.6477, 0.5193, 0.0338], ["O", 0.4333, 0.0288, 0.1087], ["O", 0.0826, 0.2129, 0.8916], ["Dy", 0.0331, 0.9334, 0.1326], ["O", 0.6912, 0.7385, 0.8943], ["O", 0.5059, 0.2874, 0.5105], ["O", 0.5715, 0.9174, 0.6038], ["O", 0.7455, 0.7339, 0.6597], ["Hf", 0.5087, 0.8831, 0.4367], ["Hf", 0.8238, 0.0733, 0.3227], ["O", 0.5639, 0.35, 0.2503], ["O", 0.8277, 0.8967, 0.0347], ["O", 0.9799, 0.6454, 0.313], ["O", 0.165, 0.856, 0.2717], ["O", 0.2917, 0.4107, 0.4572], ["O", 0.0567, 0.3645, 0.46], ["Hf", 0.9266, 0.4748, 0.3951], ["O", 0.1782, 0.0705, 0.1739], ["O", 0.2237, 0.616, 0.2256], ["Hf", 0.8335, 0.714, 0.0168], ["O", 0.3375, 0.9705, 0.4423], ["Hf", 0.23, 0.0071, 0.573], ["O", 0.5934, 0.9845, 0.8896], ["O", 0.9514, 0.1451, 0.2351], ["O", 0.3179, 0.3369, 0.8402], ["O", 0.8115, 0.3773, 0.8844], ["O", 0.1225, 0.4917, 0.9927], ["Hf", 0.2278, 0.1958, 0.7927], ["Hf", 0.1717, 0.8607, 0.8362], ["Hf", 0.9577, 0.4886, 0.8851], ["Hf", 0.7141, 0.033, 0.0167], ["O", 0.8848, 0.9033, 0.289], ["Dy", 0.3726, 0.5806, 0.3758], ["O", 0.2326, 0.6636, 0.5001], ["O", 0.6581, 0.7798, 0.4143], ["O", 0.3657, 0.5977, 0.981], ["O", 0.0454, 0.9588, 0.9239], ["O", 0.1001, 0.5012, 0.7624], ["Hf", 0.6317, 0.527, 0.2113], ["O", 0.6546, 0.4449, 0.5988], ["Hf", 0.6442, 0.3503, 0.9464], ["O", 0.4673, 0.5957, 0.2038], ["O", 0.7472, 0.679, 0.1891]]}, "structure_after_r2scan": {"lattice_angstrom": [[11.287, 0.16, -0.11], [0.16, 11.056, 0.068], [-0.11, 0.068, 11.112]], "sites_fractional": [["O", 0.0793, 0.0563, 0.6872], ["O", 0.6373, 0.2788, 0.7789], ["O", 0.2389, 0.6922, 0.8101], ["O", 0.3864, 0.8288, 0.2702], ["Hf", 0.1603, 0.4728, 0.5902], ["Hf", 0.0624, 0.5731, 0.1509], ["O", 0.9063, 0.0787, 0.491], ["Hf", 0.5592, 0.1718, 0.2192], ["O", 0.3231, 0.1569, 0.6328], ["O", 0.0239, 0.5859, 0.5338], ["Hf", 0.3362, 0.0061, 0.2416], ["O", 0.6084, 0.2102, 0.0441], ["Hf", 0.36, 0.7032, 0.6696], ["O", 0.0976, 0.912, 0.4968], ["O", 0.4639, 0.7986, 0.8058], ["Hf", 0.6283, 0.6312, 0.5474], ["Hf", 0.0062, 0.2236, 0.557], ["Hf", 0.3471, 0.7159, 0.1254], ["O", 0.6894, 0.1881, 0.361], ["Hf", 0.947, 0.9382, 0.6098], ["O", 0.4525, 0.714, 0.5054], ["Hf", 0.9115, 0.6638, 0.6623], ["O", 0.4945, 0.7808, 0.0365], ["Dy", 0.1168, 0.2324, 0.2648], ["O", 0.8362, 0.143, 0.9606], ["O", 0.0283, 0.8043, 0.7151], ["O", 0.0286, 0.4205, 0.2453], ["O", 0.2729, 0.869, 0.6693], ["O", 0.8165, 0.9596, 0.7349], ["O", 0.2674, 0.8423, 0.0037], ["Hf", 0.4275, 0.9316, 0.9479], ["O", 0.525, 0.6113, 0.7041], ["O", 0.3197, 0.516, 0.6842], ["Hf", 0.8106, 0.7477, 0.3442], ["O", 0.8383, 0.3285, 0.5101], ["O", 0.7987, 0.6001, 0.4739], ["O", 0.91, 0.656, 0.8534], ["O", 0.9056, 0.5356, 0.0519], ["O", 0.8878, 0.4871, 0.7025], ["O", 0.5234, 0.0234, 0.325], ["Hf", 0.3531, 0.2306, 0.4641], ["Hf", 0.2551, 0.5109, 0.8723], ["Hf", 0.5356, 0.643, 0.908], ["Dy", 0.4857, 0.3913, 0.6953], ["O", 0.5222, 0.4571, 0.8721], ["O", 0.3602, 0.1953, 0.2858], ["O", 0.7029, 0.0503, 0.187], ["Hf", 0.6597, 0.8714, 0.7504], ["O", 0.0037, 0.7371, 0.0801], ["Hf", 0.7841, 0.3462, 0.6992], ["Hf", 0.0918, 0.7492, 0.4227], ["O", 0.9031, 0.2085, 0.7083], ["O", 0.2877, 0.0227, 0.851], ["O", 0.9111, 0.7952, 0.5067], ["O", 0.1555, 0.1594, 0.4514], ["O", 0.1358, 0.2983, 0.6635], ["O", 0.5681, 0.5263, 0.4059], ["O", 0.7719, 0.4399, 0.3028], ["Hf", 0.6606, 0.3546, 0.4267], ["Hf", 0.9649, 0.1046, 0.8543], ["O", 0.6489, 0.5209, 0.0352], ["O", 0.4394, 0.0383, 0.0972], ["O", 0.086, 0.2189, 0.8957], ["Dy", 0.03, 0.9242, 0.1384], ["O", 0.6874, 0.7358, 0.8942], ["O", 0.5113, 0.2824, 0.5103], ["O", 0.5677, 0.9174, 0.6016], ["O", 0.7392, 0.7266, 0.662], ["Hf", 0.5044, 0.886, 0.4361], ["Hf", 0.8288, 0.0748, 0.3216], ["O", 0.5659, 0.3545, 0.249], ["O", 0.8257, 0.8939, 0.0331], ["O", 0.9708, 0.6433, 0.3127], ["O", 0.1374, 0.8211, 0.2729], ["O", 0.2939, 0.4018, 0.4649], ["O", 0.0555, 0.3701, 0.4649], ["Hf", 0.9236, 0.4769, 0.3939], ["O", 0.1776, 0.0612, 0.1813], ["O", 0.2332, 0.5993, 0.2165], ["Hf", 0.8309, 0.7096, 0.0164], ["O", 0.3408, 0.9951, 0.4382], ["Hf", 0.2253, 0.0097, 0.5663], ["O", 0.5938, 0.983, 0.888], ["O", 0.9533, 0.1458, 0.236], ["O", 0.3208, 0.3347, 0.8439], ["O", 0.8152, 0.3813, 0.8839], ["O", 0.1257, 0.4935, 0.9945], ["Hf", 0.2303, 0.1977, 0.7939], ["Hf", 0.1736, 0.8634, 0.8335], ["Hf", 0.9634, 0.4863, 0.8867], ["Hf", 0.7161, 0.0351, 0.0128], ["O", 0.8813, 0.9024, 0.2889], ["Dy", 0.3689, 0.5722, 0.3756], ["O", 0.232, 0.6543, 0.5036], ["O", 0.6514, 0.7805, 0.4115], ["O", 0.3689, 0.5948, 0.9826], ["O", 0.048, 0.9572, 0.9273], ["O", 0.103, 0.5085, 0.7631], ["Hf", 0.6308, 0.5314, 0.2117], ["O", 0.6555, 0.4446, 0.6013], ["Hf", 0.6514, 0.3529, 0.9461], ["O", 0.4704, 0.6058, 0.2108], ["O", 0.7456, 0.6806, 0.1893]]}, "run_times": ["r²SCAN and HSE06 on the channel's crystal in our DFT code (8 atoms): 28 s on 16 vCPUs (AMD EPYC).", "melt, quench and vibrations of the glass with PET-MAD, 6 runs (103 atoms): 875 to 1,876 s each on 4 vCPUs (AMD EPYC, Intel Xeon).", "r²SCAN relaxation of the glass in our DFT code, 6 runs (103 atoms): 170 to 494 s each on 16 vCPUs (AMD EPYC, Intel Xeon).", "levels of the glass in our DFT code, once with HSE06 and twice with dielectric-dependent PBE0, 6 runs (103 atoms): 437 to 1,045 s each on 16 vCPUs (AMD EPYC, Intel Xeon).", "melt and quench of the insulator on the channel with PET-MAD, 10 runs (230 atoms): 930 to 1,713 s each on 16 vCPUs (AMD EPYC, Intel Xeon).", "r²SCAN relaxation of the stack in our DFT code, 10 runs (230 atoms): 252 to 685 s each on 16 vCPUs (AMD EPYC, Intel Xeon)."]}